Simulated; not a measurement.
{"title": "The resistivity that dilute O adds to NiSi", "method": "Plane-wave PAW DFT in our DFT code, at 570 eV with a Fermi–Dirac smearing of 0.1 eV. In a small cell of 64 sites, r²SCAN relaxed each defect from one or more shaken starts with no symmetry, and the lowest end was searched for lower electronic and magnetic states in each functional but LAK, which is run without spin, and only where r²SCAN finds no moment. A moment that gains under 0.01 eV is dropped. That form, and up to two within 0.2 eV of it, were then relaxed with their symmetry held in a large cell of 192 sites at the crystal's own lattice, which chose between them. The resistivity is that of a lone defect in the infinite metal, to all orders in the large cell's self-consistent potential (on 3×3×3 k-points), and is averaged over its equivalent sites and orientations. One at.% is one defect for each 100 of the crystal's atoms. Between the sites, a separate search in that small cell began from the host's own relaxed interstitials, with the guest in the place of a neighbouring host atom. Up to five of its lowest new ends were further starts, and were ranked in the large cell too. One is taken if it's lower by about 0.02 eV or more. Here the two lowest forms tied in that ranking, so both were solved, and the final runs' energies chose. At the Si site, a separate search in that small cell began with the guest in holes beside the empty site, or in the place of an unlike neighbour that had moved onto it. A few of its lowest new ends were further starts, and were ranked in the large cell too. One is taken if it's lower by about 0.02 eV or more. PBEsol, RPBE and LAK take the same structure, scaled to their own volume of the crystal. It's the cold, dilute limit, with no phonons, clusters or Kondo effect, and with no spin–orbit coupling unless that is named.", "our tests": "In our r²SCAN tests on about ten symmetric defects in six good metals, a denser mesh or a smearing of 0.04 eV changed the resistivity by at most 2%, and a cell of half the size by at most 4% (or 5% for one very weak scatterer). On 28 impurities' places, about twice as many fresh starts of the same kinds found nothing lower by more than about 0.01 eV, but other kinds of start often did. The functionals' spread is no bound on the error. Every guest between the sites also had a separate search, which began with it in a host atom's place. That found a lower form for about one in twelve, all in compounds, and their records give that form or tell of it. About half of all the guests between the sites also had a wider search in VASP, which led to a form lower than ours for about 4% of them, so some of the rest probably have one too. Where H, B, C, N, O, F, P, S, Cl or Ar stands for a host atom, it was also searched from farther off that site. That found a lower form or pair at about one site in five, as their records say. Other guests had that search only in a few roomy hosts. About 600 of the searched sites also had a wider search in VASP, which led to a still lower form or pair at about 4% of them, so some of the rest probably have one too.", "lab check": "This method passed its lab check on elemental metals. The main method differed from the measured residual resistivities of 67 solutes and vacancies, in 12 elemental metals, by 30% on average, where our limit for passing is 35%. The 6 vacancies were off by a factor of 1.6 on average (5 too high), and the 12 solutes in cobalt by a factor of 1.6 on average (11 too low). The worst was a magnetic solute, too low by a factor of 4.9 in r²SCAN, but within a quarter in three other functionals. The main method differed from 6 less certain values, among them Ru's only two, by a factor of 2.3 on average. We found no measurement for Rh, Ir or a compound.", "host": {"formula": "NiSi", "structure": "MnP type", "space group": "Pnma (62)", "a, b and c in r²SCAN, Å": [5.112, 3.343, 5.573]}, "defects": [{"defect": "O as an extra atom that has pushed Ni off its site", "the added resistivity in the dilute limit, in µΩ·cm per at.%, as a mean over directions": {"r²SCAN": 25.5, "PBEsol": 25.2, "RPBE": 25.8, "LAK": 26.1}, "the methods' range, as % of their mean": 4, "that resistivity along each axis, in r²SCAN": {"a": 21.5, "b": 24.1, "c": 30.9}, "that resistivity from the small cell, in r²SCAN": {"relaxed": 25.4}, "the relaxed defect, in r²SCAN": {"nearest atoms' distances from it, Å (and those of their sites in the perfect crystal)": ["1 Si at 1.73 (1.39)", "2 Si at 1.80 (1.90)"], "largest move of a host atom, Å": 1.85, "its distance from the nearest site, which is Ni's, Å": 1.17, "host atoms that moved over 1 Å": ["Ni by 1.85 Å, to 1.85 Å from the nearest site, which is its own"], "swelling of the crystal at a fixed number of sites, Å³, from the stress": 11.5, "Bader charge, e": -1.77, "host atoms' median Bader charges, e": {"Ni": -0.53, "Si": 0.53}}, "search": {"starts": 8, "of which ended in this form": 1, "next lowest ends, in r²SCAN": [{"eV higher, in the large cell": 0.0, "nearest atoms": {"Si": 1, "Ni": 3}, "shortest distance, Å": 1.64}, {"eV higher, in the large cell": 0.14, "nearest atoms": {"Si": 2, "Ni": 1}, "shortest distance, Å": 1.65}, {"eV higher, in the large cell": 0.22, "nearest atoms": {"Si": 3, "Ni": 1}, "shortest distance, Å": 1.74}]}, "doubts": ["Some of these results are doubtful; see the notes after them."], "notes_on_the_results": {"doubts": ["A host atom has moved 1.85 Å from its site, so the method is less reliable for it.", "Another form lies within 0.04 eV, and may be the real one."]}}, {"defect": "O bound to a vacancy on the Ni site", "the added resistivity in the dilute limit, in µΩ·cm per at.%, as a mean over directions": {"r²SCAN": 21.6, "PBEsol": 21.3, "RPBE": 21.8, "LAK": 22.1}, "the methods' range, as % of their mean": 4, "that resistivity along each axis, in r²SCAN": {"a": 17.1, "b": 20.5, "c": 27.1}, "that resistivity from the small cell, in r²SCAN": {"relaxed": 21.4, "with the host's atoms left on their sites": 20.2}, "the relaxed defect, in r²SCAN": {"nearest atoms' distances from it, Å (and those of their sites in the perfect crystal)": ["1 Si at 1.73 (1.41)", "2 Si at 1.79 (1.89)"], "largest move of a host atom, Å": 0.32, "distance from the site's middle, Å": 1.16, "swelling of the crystal at a fixed number of sites, Å³, from the stress": 1.6, "Bader charge, e": -1.78, "host atoms' median Bader charges, e": {"Ni": -0.52, "Si": 0.52}}, "search": {"starts": 8, "of which ended in this form": 2, "next lowest ends, in r²SCAN": [{"eV higher, in the small cell": 0.53, "nearest atoms": {"Si": 3}, "shortest distance, Å": 1.74}, {"eV higher, in the small cell": 0.65, "nearest atoms": {"Si": 3, "Ni": 1}, "shortest distance, Å": 1.82}, {"eV higher, in the small cell": 0.69, "nearest atoms": {"Si": 2, "Ni": 1}, "shortest distance, Å": 1.72}]}}, {"defect": "O bound to a vacancy on the Si site", "the added resistivity in the dilute limit, in µΩ·cm per at.%, as a mean over directions": {"r²SCAN": 27.5, "PBEsol": 27.0, "RPBE": 27.9, "LAK": 28.3}, "the methods' range, as % of their mean": 5, "that resistivity along each axis, in r²SCAN": {"a": 18.7, "b": 31.8, "c": 31.9}, "that resistivity from the small cell, in r²SCAN": {"relaxed": 27.9, "with the host's atoms left on their sites": 29.1}, "the relaxed defect, in r²SCAN": {"nearest atoms' distances from it, Å (and those of their sites in the perfect crystal)": ["1 Si at 1.73 (1.87)", "1 Ni at 1.98 (1.94)", "2 Ni at 1.99 (1.70)"], "largest move of a host atom, Å": 0.29, "distance from the site's middle, Å": 1.44, "swelling of the crystal at a fixed number of sites, Å³, from the stress": 2.0, "Bader charge, e": -1.4, "host atoms' median Bader charges, e": {"Ni": -0.52, "Si": 0.52}}, "search": {"starts": 8, "of which ended in this form": 1, "next lowest ends, in r²SCAN": [{"eV higher, in the large cell": 0.25, "nearest atoms": {"Si": 1, "Ni": 1}, "shortest distance, Å": 1.71}, {"eV higher, in the large cell": 0.29, "nearest atoms": {"Ni": 3}, "shortest distance, Å": 1.87}, {"eV higher, in the small cell": 0.62, "nearest atoms": {"Si": 1, "Ni": 2}, "shortest distance, Å": 1.68}]}}], "where it sits": {"about": "Each place's energy over the lowest one's, in eV, with any host atom that it replaces returned to the crystal. Vibrations are left out, and this doesn't say how much dissolves. The energies depend on the host's chemical potentials, and are given at the two outer bounds, where one of its own point defects costs nothing. A compound that forms a second phase first can stop an eV or more short of either. A functional is left out if those defects lack it, or if in it they would form by themselves. A place that is lowest at both bounds is lowest at any composition, and otherwise these don't settle it.", "at the bound that is rich in Ni": {"as an extra atom that has pushed Ni off its site": {"r²SCAN": 0.55, "PBEsol": 0.25, "RPBE": 0.39}, "bound to a vacancy on the Ni site": {"r²SCAN": 0.61, "PBEsol": 0.3, "RPBE": 0.43}, "bound to a vacancy on the Si site": {"r²SCAN": 0.0, "PBEsol": 0.0, "RPBE": 0.0}}, "at the bound that is rich in Si": {"as an extra atom that has pushed Ni off its site": {"r²SCAN": 2.05, "PBEsol": 2.01, "RPBE": 1.83}, "bound to a vacancy on the Ni site": {"r²SCAN": 0.0, "PBEsol": 0.0, "RPBE": 0.0}, "bound to a vacancy on the Si site": {"r²SCAN": 3.6, "PBEsol": 3.83, "RPBE": 3.31}}, "halfway between those": {"as an extra atom that has pushed Ni off its site": {"r²SCAN": 0.99, "PBEsol": 0.98, "RPBE": 0.9}, "bound to a vacancy on the Ni site": {"r²SCAN": 0.0, "PBEsol": 0.0, "RPBE": 0.0}, "bound to a vacancy on the Si site": {"r²SCAN": 1.49, "PBEsol": 1.76, "RPBE": 1.44}}}, "series": ["The resistivity of O between the sites in conductors for wiring", "The resistivity of foreign atoms between the sites of NiSi", "The resistivity of O in place of an atom in conductors for wiring", "The resistivity of foreign atoms on the Ni site of NiSi", "The resistivity of foreign atoms on the Si site of NiSi"], "structures, in r²SCAN": {"crystal": {"primitive vectors, Å": [[0.0, -3.3428, 0.0], [-5.1118, 0.0, 0.0], [0.0, 0.0, -5.5733]], "atoms, Å": ["Ni -5.0729 -2.5071 -1.7332", "Ni -2.5949 -0.8357 -4.5198", "Ni -0.039 -0.8357 -3.8401", "Ni -2.517 -2.5071 -1.0535", "Si -4.1978 -2.5071 -5.1098", "Si -3.47 -0.8357 -2.3232", "Si -0.914 -0.8357 -0.4635", "Si -1.6419 -2.5071 -3.2501"], "supercell, in primitive vectors": [[-3, 2, 0], [-3, -2, 0], [3, 0, 2]]}, "O as an extra atom that has pushed Ni off its site": {"place in the crystal, Å": [-5.086, 5.85, 0.566], "nearest atoms, from there": ["O 0 0 0", "Si -1.158 0 -1.286", "Si 0.918 1.551 -0.056", "Si 0.918 -1.551 -0.056", "Ni 2.623 0 0.532", "Ni -2.764 0 0.455", "Ni -1.309 0 2.535", "Ni -0.004 1.712 -2.354", "Ni -0.004 -1.712 -2.354", "Si 1.449 0 2.59", "Si -1.697 -1.907 1.708", "Si -1.697 1.907 1.708", "Si 1.59 0 -2.896", "Ni 2.549 1.642 -1.611", "Ni 2.549 -1.642 -1.611", "Ni -0.012 -3.29 1.139", "Ni -0.012 3.29 1.139", "Ni -2.561 1.733 -1.627", "Ni -2.561 -1.733 -1.627", "Si -0.914 -3.323 -1.014", "Si -0.914 3.323 -1.014", "Ni 0.059 1.801 3.328", "Ni 0.059 -1.801 3.328", "Ni 2.513 -3.341 0.494", "Ni 2.513 3.341 0.494", "Si 3.46 1.668 1.782", "Si 3.46 -1.668 1.782"]}, "O bound to a vacancy on the Ni site": {"place in the crystal, Å": [-5.073, -2.507, -1.733], "nearest atoms, from there": ["O -0.074 0 1.154", "Si -1.602 0 -1.425", "Si -1.003 1.532 1.214", "Si -1.003 -1.532 1.214", "Si 1.633 -1.636 -0.606", "Si 1.633 1.636 -0.606", "Si 1.079 0 2.447", "Ni -0.076 1.675 -2.124", "Ni -0.076 -1.675 -2.124", "Ni 2.679 0 0.674", "Ni -2.717 0 0.642", "Ni -0.012 -3.204 0.008", "Ni -0.012 3.204 0.008", "Si 0.871 0 -3.359", "Si 3.448 0 -1.509", "Ni -0.064 -1.707 3.522", "Ni -0.064 1.707 3.522", "Si -3.543 1.677 -0.616", "Si -3.543 -1.677 -0.616", "Si -1.689 3.308 -1.522", "Si -1.689 -3.308 -1.522", "Si 0.852 3.298 2.169", "Si 0.852 -3.298 2.169", "Ni 2.483 -1.664 -2.795", "Ni 2.483 1.664 -2.795", "Ni 2.503 1.714 2.789", "Ni 2.503 -1.714 2.789"]}, "O bound to a vacancy on the Si site": {"place of the site that lost its atom, Å": [-4.198, -2.507, -5.11], "nearest atoms, from there": ["O 1.383 0 0.397", "Ni 1.698 0 -1.553", "Ni -0.881 0 -2.247", "Ni -1.002 1.767 1.319", "Ni -1.002 -1.767 1.319", "Si -1.725 -1.607 -0.88", "Si -1.725 1.607 -0.88", "Ni 1.619 -1.958 0.653", "Ni 1.619 1.958 0.653", "Si 2.493 0 1.719", "Si -2.486 0 1.821", "Si 0.703 1.661 -2.754", "Si 0.703 -1.661 -2.754", "Si -0.03 -3.352 -0.02", "Si -0.03 3.352 -0.02", "Si 0.704 -1.747 2.796", "Si 0.704 1.747 2.796", "Ni -0.842 0 3.346", "Ni -3.4 0 -1.518", "Si 3.302 1.754 -0.941", "Si 3.302 -1.754 -0.941", "Ni -3.49 1.665 0.583", "Ni -3.49 -1.665 0.583", "Ni 1.68 3.367 -1.541", "Ni 1.68 -3.367 -1.541", "Ni -0.881 3.35 -2.208", "Ni -0.881 -3.35 -2.208", "Ni 4.14 -1.682 1.258", "Ni 4.14 1.682 1.258"]}}, "run_times": ["r²SCAN relaxation of the perfect crystal in our DFT code (8 atoms): 19 s on 8 vCPUs (AMD EPYC).", "r²SCAN relaxations from several starts, without symmetry, in our DFT code, 5 runs (64 to 65 atoms): 317 to 1,509 s each on 16 vCPUs (AMD EPYC).", "r²SCAN relaxation in our DFT code, 8 runs (192 to 193 atoms): 257 to 579 s each on 16 vCPUs (AMD EPYC, AMD EPYC 9755).", "r²SCAN search for lower electronic states in our DFT code, 3 runs (64 to 65 atoms): 273 to 518 s each on 16 vCPUs (AMD EPYC, Intel Xeon 6975P-C).", "PBEsol stresses of the perfect crystal, for its volume, in our DFT code (8 atoms): 35 s on 8 vCPUs (AMD EPYC).", "PBEsol search for lower electronic states in our DFT code, 3 runs (64 to 65 atoms): 121 to 281 s each on 16 vCPUs (AMD EPYC, Intel Xeon).", "RPBE stresses of the perfect crystal, for its volume, in our DFT code (8 atoms): 35 s on 8 vCPUs (AMD EPYC).", "RPBE search for lower electronic states in our DFT code, 3 runs (64 to 65 atoms): 126 to 289 s each on 16 vCPUs (AMD EPYC, Intel Xeon).", "r²SCAN residual resistivity in our DFT code, 8 runs (64 to 193 atoms): 92 to 921 s each on 16 vCPUs (AMD EPYC, Intel Xeon, Intel Xeon 6975P-C).", "PBEsol residual resistivity in our DFT code, 3 runs (192 to 193 atoms): 269 to 375 s each on 16 vCPUs (AMD EPYC, Intel Xeon).", "RPBE residual resistivity in our DFT code, 3 runs (192 to 193 atoms): 232 to 417 s each on 16 vCPUs (AMD EPYC).", "LAK stresses of the perfect crystal, for its volume, in our DFT code (8 atoms): 39 s on 8 vCPUs (AMD EPYC).", "LAK residual resistivity in our DFT code, 3 runs (192 to 193 atoms): 308 to 397 s each on 16 vCPUs (AMD EPYC).", "r²SCAN single point on the perfect supercell in our DFT code, 2 runs (64 to 192 atoms): 13 to 29 s each on 16 vCPUs (AMD EPYC).", "PBEsol single point on the perfect supercell in our DFT code (192 atoms): 24 s on 16 vCPUs (AMD EPYC).", "RPBE single point on the perfect supercell in our DFT code (192 atoms): 25 s on 16 vCPUs (AMD EPYC).", "r²SCAN stresses of the perfect crystal, for its volume, in our DFT code (8 atoms): 59 s on 8 vCPUs (AMD EPYC)."]}